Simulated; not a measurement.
{"formula": "Sc2FeGa", "space_group": "P4/mmm", "property": "altermagnetism and spin splitting", "method": {"name": "r²SCAN", "program": "dft", "known_error": "Its classing of a given order agreed with a second analysis for all 137 antiferromagnets in our tests, so it is as sure as the calculated order and structure."}, "notes": ["The remaining notes are on the crystal's structure and ground state.", "r²SCAN puts the magnetic metals Cr, Fe and Co too low in energy beside many of their compounds, so one that has been made can seem unstable, most of all where that element is among its competing phases.", "r²SCAN can give a metal moments that are too large, or that the real one lacks, and can choose the wrong order."], "caution": "The crystal's structure or ground state is in some doubt; see the notes after the results.", "structure": {"cell": {"a": 3.256, "c": 6.688}, "sites": [["Sc", "2g", 0, 0, 0.2335], ["Fe", "1c", 0.5, 0.5, 0], ["Ga", "1d", 0.5, 0.5, 0.5]], "relaxed_in": "r²SCAN", "starting_structure": "a calculated one from the Alexandria database"}, "values": {"is_altermagnet": false, "largest_spin_moment_within_a_sphere_μB": 2.43}, "ground_state": {"method": "r²SCAN", "program": "dft", "energy_above_hull_meV_per_atom": 123, "magnetic_order": "antiferromagnetic"}, "notes_on_the_results": {"notes": ["In the calculated order, spins are parallel out to 6.51 Å, and opposed in all of the Fe–Fe pairs at 6.69 Å and in none at 7.28 Å. The real crystal's pattern can be another.", "It isn't an altermagnet, since a translation takes one spin's atoms to the other's, which makes the two spins' bands the same at every k-point. None of the orders that were searched is one.", "The remaining notes are on the crystal's structure and ground state.", "Against the structure on which the magnetic orders were first compared, the lowest one's relaxation strains the crystal by up to 2.7%."]}}